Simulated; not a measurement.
{"formula": "Ta2Mo2C3", "space_group": "C2/m", "property": "phonon spectrum", "method": {"name": "harmonic phonons by finite displacements in r²SCAN", "program": "The DFT code for the forces and phonopy 4.13 for the interpolation, with our own scripts for the force constants and sums", "known_error": "In our tests on crystals that r²SCAN makes metals without moments, the entropy at 298 K was typically 2% from the measured one and at worst 13% too low (13 crystals), the highest optical frequency at Γ, without any longitudinal shift, typically 4% and at worst 14% (14), and the zone's boundary wasn't tested."}, "notes": ["The force constants are from frozen waves at 14 distinct wavevectors, on a superlattice that is at least 10 Å across.", "The electrons are smeared by 0.15 eV, which weakens any anomaly that comes from the Fermi surface.", "The sums over the modes are given whether or not the crystal survives to each temperature, and leave out anharmonicity, thermal expansion and the electrons' part.", "The k-points can move a metal's low modes far: in our tests a denser mesh raised one by half in one metal, and made a large imaginary one real in another.", "An instability that the Fermi surface causes between the calculated wavevectors could be missed, as could a weak one to a uniform strain.", "The Debye temperature is that of a Debye spectrum with the same mean frequency, and can lie far from the usual one, which rests on the sound waves.", "The dispersion's lines are in the reciprocal axes of the conventional cell, and run from Γ up to the wave that doubles the primitive cell. A point with * is interpolated, which is least sure for the lowest branches, and can make a real mode imaginary.", "Wavevectors q are in the reciprocal axes of the conventional cell.", "The values leave out spin–orbit coupling."], "values": {"has_imaginary_modes": false, "highest_frequency_cm-1": 731, "optical_frequencies_at_gamma_cm-1": [124, 138, 142, 147, 157, 169, 197, 207, 222, 570, 576, 601, 608, 626, 661, 668, 695, 706], "frequencies_at_zone_boundary_cm-1": {"q = (0, 0, 1/2)": [58, 82, 114, 124, 134, 144, 145, 181, 203, 214, 214, 227, 574, 589, 601, 604, 629, 647, 664, 697, 718], "q = (1, 0, 0)": [73, 103, 109, 118, 120, 148, 151, 159, 193, 195, 214, 224, 583, 593, 605, 611, 619, 651, 663, 682, 712], "q = (1/2, 1/2, 0)": [91, 115, 134, 156, 166, 179, 190, 191, 213, 215, 227, 235, 569, 590, 594, 625, 639, 654, 673, 697, 704], "q = (1, 0, 1/2)": [93, 94, 106, 116, 119, 154, 164, 164, 176, 203, 216, 220, 582, 597, 611, 612, 626, 642, 644, 668, 731], "q = (1/2, 1/2, 1/2)": [98, 113, 137, 148, 160, 167, 185, 189, 206, 218, 227, 232, 558, 585, 596, 618, 648, 660, 672, 674, 712]}, "dispersion_cm-1": {"(ζ, 0, 0)": {"ζ = 0": [0, 0, 0, 124, 138, 142, 147, 157, 169, 197, 207, 222, 570, 576, 601, 608, 626, 661, 668, 695, 706], "ζ = 1/4*": [24, 34, 51, 125, 137, 143, 144, 161, 170, 195, 205, 226, 571, 578, 600, 609, 628, 658, 667, 693, 708], "ζ = 1/2": [45, 66, 92, 123, 134, 142, 146, 166, 176, 196, 200, 231, 576, 581, 599, 611, 632, 652, 665, 688, 710], "ζ = 3/4*": [64, 91, 111, 117, 127, 146, 149, 163, 185, 196, 207, 229, 583, 586, 601, 611, 626, 651, 664, 684, 711], "ζ = 1": [73, 103, 109, 118, 120, 148, 151, 159, 193, 195, 214, 224, 583, 593, 605, 611, 619, 651, 663, 682, 712]}, "(0, ζ, 0)": {"ζ = 0": [0, 0, 0, 124, 138, 142, 147, 157, 169, 197, 207, 222, 570, 576, 601, 608, 626, 661, 668, 695, 706], "ζ = 1/4*": [80, 100, 104, 147, 149, 154, 170, 172, 191, 191, 211, 215, 571, 601, 602, 636, 637, 651, 659, 697, 700], "ζ = 1/2": [91, 115, 132, 154, 169, 180, 189, 191, 213, 224, 227, 231, 574, 584, 596, 620, 628, 659, 670, 701, 702], "ζ = 3/4*": [98, 112, 128, 133, 145, 150, 167, 177, 196, 215, 226, 228, 568, 587, 604, 611, 638, 662, 681, 684, 704], "ζ = 1": [73, 103, 109, 118, 120, 148, 151, 159, 193, 195, 214, 224, 583, 593, 605, 611, 619, 651, 663, 682, 712]}, "(0, 0, ζ)": {"ζ = 0": [0, 0, 0, 124, 138, 142, 147, 157, 169, 197, 207, 222, 570, 576, 601, 608, 626, 661, 668, 695, 706], "ζ = 1/8*": [24, 30, 52, 126, 136, 144, 150, 159, 170, 199, 208, 223, 570, 578, 601, 608, 626, 661, 666, 691, 712], "ζ = 1/4*": [44, 56, 91, 126, 135, 145, 148, 168, 180, 204, 210, 225, 572, 583, 599, 608, 627, 658, 662, 691, 717], "ζ = 3/8*": [55, 75, 109, 125, 135, 145, 145, 176, 197, 209, 213, 227, 573, 587, 599, 607, 628, 650, 663, 695, 719], "ζ = 1/2": [58, 82, 114, 124, 134, 144, 145, 181, 203, 214, 214, 227, 574, 589, 601, 604, 629, 647, 664, 697, 718]}}, "density_of_states": {"bin_width_cm-1": 40, "percent_of_modes": [0, 1, 11, 16, 14, 15, 0, 0, 0, 0, 0, 0, 0, 0, 11, 12, 11, 8, 1]}, "mean_frequency_cm-1": 366, "mean_frequency_by_element_cm-1": {"Ta": 147, "Mo": 196, "C": 624}, "debye_temperature_of_the_mean_frequency_K": 701, "widest_gap_cm-1": 317, "branch_groups": [{"branches": 12, "range_cm-1": [0, 239], "kinetic_energy_percent": {"Ta": 49, "Mo": 49}}, {"branches": 9, "range_cm-1": [556, 731], "kinetic_energy_percent": {"C": 97}}], "zero_point_energy_meV_per_atom": 68.0, "vibrational_free_energy_meV_per_atom": {"50 K": 68, "100 K": 66, "200 K": 55, "298 K": 38, "600 K": -53, "1000 K": -228}, "vibrational_entropy_J_per_K_mol_atoms": {"50 K": 1.3, "100 K": 5.8, "200 K": 14.2, "298 K": 20.9, "600 K": 35.7, "1000 K": 47.7}, "isochoric_heat_capacity_J_per_K_mol_atoms": {"50 K": 3.6, "100 K": 9.3, "200 K": 15.0, "298 K": 18.6, "600 K": 22.9, "1000 K": 24.2}, "isochoric_specific_heat_at_298_K_J_per_g_K": 0.221, "mean_on_site_force_constant_N_per_m": {"Ta": 278, "Mo": 256, "C": 282}, "rms_displacement_along_one_axis_at_298_K_Å": {"Ta": 0.053, "Mo": 0.054, "C": 0.06}, "rms_displacement_along_one_axis_at_0_K_Å": {"Ta": 0.027, "Mo": 0.032, "C": 0.049}, "rms_displacement_by_axis_at_298_K_Å": {"Ta": {"a": 0.049, "b": 0.048, "c": 0.059}, "Mo": {"a": 0.059, "b": 0.053, "c": 0.052}, "C": {"a": 0.061, "b": 0.058, "c": 0.061}}}, "structure": {"cell": {"a": 10.274, "b": 3.096, "c": 5.358, "beta": 101.74}, "sites": [["Ta", "4i", 0.3776, 0, 0.129], ["Mo", "4i", 0.1375, 0, 0.3683], ["C", "2a", 0, 0, 0], ["C", "4i", 0.2513, 0, 0.7565]], "relaxed_in": "r²SCAN", "starting_structure": "a calculated one from the Alexandria database"}, "ground_state": {"method": "r²SCAN", "program": "dft", "energy_above_hull_meV_per_atom": 44, "magnetic_order": "none"}, "notes_on_the_results": {"notes": ["The zone's boundary is listed only where a wave doubles the cell. The softest mode there has 61% of its kinetic energy on Ta and 33% on Mo, and moves the atoms mostly along a."]}, "run_times": {"this_property": ["r²SCAN single point (7 atoms, 1,024 k-points): 32 s on 4 vCPUs (Intel Xeon).", "r²SCAN single point, 134 runs: from 15 s (7 atoms, 1,024 k-points) to 2.9 min (28 atoms, 256 k-points) on 16 vCPUs, summing to 2.7 h.", "phonopy, phonon spectrum and thermal properties from given force constants (7 atoms): 2 s on 4 vCPUs (AMD EPYC).", "phonopy, phonon density of states from given force constants (7 atoms): 2 s on 4 vCPUs (AMD EPYC).", "phonopy, phonon dispersion from given force constants (7 atoms): 1 s on 4 vCPUs (AMD EPYC).", "Together these used 43 vCPU-hours."]}}